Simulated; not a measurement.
{"formula": "WPt5", "space_group": "P-62m", "property": "plasma frequency and Fermi velocity", "method": {"name": "r²SCAN", "program": "The DFT code and BoltzTraP2 26.3.1", "known_error": "In our tests on 28 metals, its plasma frequencies missed the measured ones by 13% in the median and were mostly too high, most of all in the magnets Fe and FeSn, at 1.7 and 2.6 times the measured."}, "notes": ["BoltzTraP2 interpolated the bands from 1125 irreducible k-points. The sums over the Fermi surface are at 300 K, without spin–orbit coupling. The plasma frequency is Drude's, unscreened. All electrons are taken to have one mean free path λ, which isn't calculated. Correlations that make electrons heavier are left out."], "caution": "The crystal's structure or ground state is in some doubt; see the notes after the results.", "structure": {"cell": {"a": 4.816, "c": 4.56}, "sites": [["W", "1a", 0, 0, 0], ["Pt", "2c", "1/3", "2/3", 0], ["Pt", "3g", 0.3271, 0, 0.5]], "relaxed_in": "r²SCAN", "starting_structure": "a calculated one from the Alexandria database"}, "values": {"plasma_frequency_eV": 4.15, "rms_fermi_velocity_1e5_m_per_s": 3.18, "resistivity_times_mean_free_path_1e-16_ohm_m2": 10.0, "lowest_plasma_frequency_eV": 3.34, "highest_plasma_frequency_eV": 4.5, "resistivity_times_mean_free_path_along_best_axis_1e-16_ohm_m2": 8.69, "resistivity_times_mean_free_path_along_worst_axis_1e-16_ohm_m2": 14.4}, "ground_state": {"method": "r²SCAN", "program": "dft", "energy_above_hull_meV_per_atom": 73, "magnetic_order": "none"}, "notes_on_the_results": {"notes": ["The plasma frequency is 4.50 eV in the ab plane and 3.34 along c, with a root mean square of 4.15. On their own k-mesh, these sums have 0.99 states per eV and atom at the Fermi level.", "The resistivity times λ is 8.69 × 10⁻¹⁶ Ω m² in the ab plane and 14.4 along c, with a harmonic mean of 10.0.", "The remaining notes are on the crystal's structure and ground state.", "Another structure of this formula, one from Alexandria in space group Cmmm, lies 26 meV per atom below the crystal."]}, "run_times": {"this_property": ["r²SCAN single point with band energies, 5 runs (6 atoms, 576 k-points): from 18 s (bands at 84 k-points) to 81 s (bands at 320 k-points) on 4 vCPUs (Intel Xeon), summing to 4.0 min.", "r²SCAN single point with band energies, 2 runs (6 atoms, 576 k-points): 13 s (bands at 440 k-points) and 21 s (bands at 1,125 k-points) on 16 vCPUs (Intel Xeon).", "BoltzTraP2, band interpolation and Boltzmann transport, 4 runs (6 atoms, 6 bands): from 5 s (84 irreducible k-points) to 15 s (1,125 irreducible k-points) on 4 vCPUs, summing to 33 s.", "Together these used 27 vCPU-minutes."]}}